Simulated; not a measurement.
{"formula": "LiInSn", "space_group": "F-43m", "property": "Seebeck coefficient against doping and temperature", "of": {"carriers": "holes"}, "method": {"name": "Boltzmann equation at a constant relaxation time, on HSE06's bands with spin–orbit coupling, as our own script fitted them to its levels and r²SCAN's", "program": "The DFT code and BoltzTraP2 26.3.1", "known_error": "In our tests on five undoped semimetals at 300 K, it had the wrong sign in two, and missed the measured coefficients by 8 to 79 μV/K, while it gave another, Fe₂VAl, a false gap of about 1 eV. In later tests with the DFT code on ScAs and WSi₂, whose bands overlap by over 1 eV, it had the right signs, and missed their small coefficients by up to 7 μV/K. Our only test on a doped crystal whose bands overlap by over 0.1 eV in r²SCAN was Cu₃SbSe₄, which is really a semiconductor, and there it missed measured coefficients by up to 370 μV/K."}, "notes": ["BoltzTraP2 interpolated the bands from 553 k-points that symmetry leaves distinct, and misses further points near the edges by about 1 meV.", "Each mass is that of one parabolic band with as many holes and the same conductivity or Seebeck coefficient. Those are of the holes alone, and count the undoped crystal's own among them.", "While one sign of carrier conducts, the coefficient depends on how the relaxation time changes with energy, and not on its length. The second set of values has scattering in proportion to the density of states, which in doped crystals missed measurements by more, nearly always falling short, and sometimes had the wrong sign. Among undoped semimetals it had the measured sign in CoSi, NbP, NbAs, TaAs and ScAs, but on r²SCAN's bands not in Fe₂VAl.", "Doping only moves the Fermi level in the static crystal's bands, which is crude at 10²¹ per cm³. Phonon drag and polarons are left out, and whether the crystal can be so doped or so heated isn't calculated.", "The remaining notes are on the crystal's structure and ground state.", "A real form can lie above another if it is made at high pressure or temperature. DFT can also misrank two forms, as r²SCAN puts rutile above anatase, and hcp Co above bcc."], "caution": "Some of these results are doubtful; see the notes after them.", "structure": {"cell": {"a": 6.713}, "sites": [["Li", "4a", 0, 0, 0], ["In", "4c", 0.25, 0.25, 0.25], ["Sn", "4b", 0.5, 0.5, 0.5]], "relaxed_in": "r²SCAN", "starting_structure": "a measured one from the Crystallography Open Database"}, "values": {"net_doping_per_cm3": [1e+18, 1e+19, 1e+20, 1e+21], "seebeck_coefficient_microvolt_per_K": {"300 K": [-39, -35, 34, 18], "600 K": [-48, -42, 35, 37], "900 K": [-47, -41, 24, 54]}, "seebeck_coefficient_with_scattering_by_density_of_states_microvolt_per_K": {"300 K": [-26, -23, 25, 4], "600 K": [-21, -18, 20, 9], "900 K": [-6, -4, 18, 15]}, "conductivity_over_relaxation_time_1e18_per_ohm_m_s": {"300 K": [18, 17, 17, 120], "600 K": [22, 22, 22, 120], "900 K": [29, 29, 28, 120]}, "undoped_seebeck_coefficient_microvolt_per_K": {"300 K": -39, "600 K": -48, "900 K": -48}, "undoped_seebeck_coefficient_with_scattering_by_density_of_states_microvolt_per_K": {"300 K": -27, "600 K": -21, "900 K": -6}, "undoped_conductivity_over_relaxation_time_1e18_per_ohm_m_s": {"300 K": 18, "600 K": 22, "900 K": 29}, "undoped_carriers_of_each_sign_per_cm3": {"300 K": 4.2e+19, "600 K": 5.6e+19, "900 K": 8.1e+19}, "fermi_level_below_the_valence_band_top_eV": {"300 K": [0.17, 0.18, 0.27, 0.72], "600 K": [0.18, 0.18, 0.26, 0.72], "900 K": [0.19, 0.19, 0.26, 0.7]}, "conductivity_mass_in_electron_masses": {"300 K": [0.18, 0.18, 0.19, 0.23], "600 K": [0.19, 0.19, 0.19, 0.24], "900 K": [0.19, 0.19, 0.2, 0.24]}, "seebeck_mass_in_electron_masses": {"300 K": [0.31, 0.32, 0.45, 0.61], "600 K": [0.38, 0.39, 0.47, 0.61], "900 K": [0.45, 0.46, 0.49, 0.62]}, "highest_power_factor_over_relaxation_time_1e10_W_per_m_K2_s": {"300 K": 6.2, "600 K": 20, "900 K": 37}, "doping_at_that_power_factor_per_cm3": {"300 K": 2e+20, "600 K": 4e+20, "900 K": 6e+20}, "seebeck_coefficient_at_that_power_factor_microvolt_per_K": {"300 K": 42, "600 K": 63, "900 K": 71}, "overlap_of_these_bands_eV": 0.26}, "ground_state": {"method": "r²SCAN", "program": "dft", "energy_above_hull_meV_per_atom": 36, "magnetic_order": "none"}, "notes_on_the_results": {"notes": ["The bands are r²SCAN's, corrected by a fit to HSE06's own levels at 58 k-points. Near the edges the fit misses a point that is left out of it by about 3 meV, on average.", "The bands have an overlap of 0.26 eV, against an overlap of 0.37 eV in r²SCAN with spin–orbit coupling. A narrow gap or an overlap can change much with the method, and these results with it.", "Within 0.3 eV of their top, the valence bands have maxima at Γ (one valley) and at Γ (one valley, 0.21 eV lower).", "If the real crystal has a gap, even HSE06 may leave it too narrow or closed, since the structure was relaxed without one, which can move the bonds that set it.", "The undoped crystal's own electrons and holes change the coefficient by 10 μV/K or more up to 10²⁰ per cm³ at 300 K, up to 10²⁰ at 600 K and up to 10²⁰ at 900 K, and the second set's often at heavier doping and lower temperature too. Those values, of which some even have their sign reversed, hang on the overlap, and on giving electrons and holes the same relaxation time.", "The undoped values hang on the overlap, and the coefficient above all on the assumption that electrons and holes have the same relaxation time.", "The highest power factor is sought among the dopings of 10¹⁷ to 10²¹ per cm³ that give the coefficient the carriers' own sign, and leave the Fermi level within 0.5 eV of the overlap. At 300, 600 and 900 K its coefficient is under 100 μV/K in size, so the carriers' own conduction of heat would leave a poor thermoelectric.", "The remaining notes are on the crystal's structure and ground state.", "The crystal lies 36 meV per atom above another structure of this formula, one from the Materials Project in space group F-43m too but with its atoms arranged differently.", "The ground state's bands, in r²SCAN, touch or overlap only slightly, and that functional can close a real gap."]}, "run_times": {"this_property": ["r²SCAN+SOC single point with band energies, 5 runs (3 atoms, 9×9×9 k-mesh): from 10 s (bands at 29 k-points) to 15 s (bands at 127 k-points) on 4 vCPUs, summing to 63 s.", "r²SCAN+SOC single point with band energies, 2 runs (3 atoms, 9×9×9 k-mesh): 9 s (bands at 246 k-points) and 12 s (bands at 225 k-points) on 16 vCPUs (AMD EPYC).", "Gaussian-process model of a hybrid's correction to the bands, 3 runs: 2 s each on 4 vCPUs (AMD EPYC), summing to 6 s.", "HSE06+SOC single point with band energies, 2 runs (3 atoms, 5×5×5 k-mesh, light settings): 28 s (bands at 20 k-points) and 39 s (bands at 28 k-points) on 16 vCPUs (AMD EPYC).", "BoltzTraP2, band interpolation and Boltzmann transport (3 atoms, 10 bands, 553 irreducible k-points): 29 s on 4 vCPUs (AMD EPYC).", "BoltzTraP2, band interpolation and search for valleys (3 atoms, 10 bands, 553 irreducible k-points): 31 s on 4 vCPUs (AMD EPYC).", "Together these used 32 vCPU-minutes."]}}